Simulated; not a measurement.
{"formula": "Cs2NiU3O12", "space_group": "R-3m", "property": "effective masses", "method": {"name": "r²SCAN+U without spin–orbit coupling or phonons, as the bare bands' conductivity masses, averaged over each edge's carriers at 300 K", "program": "The DFT code and BoltzTraP2 26.3.1"}, "notes": ["A carrier's mass is the harmonic mean over directions.", "The distance to the next band is the least at one k-point, among the states within 0.1 eV of the edge.", "A density-of-states mass gives the effective density of states at 300 K, and can lie under the conductivity mass where a band isn't parabolic.", "Values are capped at 50 mₑ. A heavier mass is only rough, and the interpolation's noise can make it far too light.", "In reality an actinide's 5f bands are much changed by spin–orbit coupling and by correlation, which are left out, so the figures for any edge that is made of them are only a rough guide.", "Coordinates of k are in the reciprocal axes of the conventional cell.", "The remaining notes are on the crystal's structure and ground state.", "In our tests on UO₂, CeO₂ and CeF₃, the gap in r²SCAN+U was about 1 to 3 eV too narrow (against the measured gaps in Chen and Kaltsoyannis, J. Phys. Chem. C 126, 11426, 2022; Lukens et al., Chemical Science, 2023; and Itoh et al., Journal of Luminescence, 2009).", "With spin–orbit coupling a gap in r²SCAN+U is usually too narrow, so it needn't be nearer the real one than the gap without."], "caution": "Some of these results are doubtful; see the notes after them.", "structure": {"cell": {"a": 7.832, "c": 17.339}, "sites": [["Cs", "6c", 0, 0, 0.3718], ["Ni", "3a", 0, 0, 0], ["U", "9d", 0.5, 0, 0.5], ["O", "18h", 0.1131, 0.8869, 0.9395], ["O", "18h", 0.1273, 0.8727, 0.1996]], "relaxed_in": "r²SCAN+U (U = 2.4 eV on Ni and 1 eV on uranium)", "starting_structure": "a calculated one from the Alexandria database"}, "values": {"electron_mass_mₑ": 43, "electron_masses_by_direction_mₑ": {"in the ab plane": 34, "along c": "over 50"}, "electron_density_of_states_mass_mₑ": 31, "effective_density_of_conduction_states_at_300_K_per_cm3": 4.3e+21, "conduction_bottom_at": "zone-boundary point k = (0.5, 0, 0.5)", "distance_to_the_next_conduction_band_eV": 0.0, "hole_mass_mₑ": 3.3, "hole_masses_by_direction_mₑ": {"in the ab plane": 8.0, "along c": 1.5}, "hole_density_of_states_mass_mₑ": 5.9, "effective_density_of_valence_states_at_300_K_per_cm3": 3.6e+20, "valence_top_at": "Γ", "distance_to_the_next_valence_band_eV": 0.18}, "ground_state": {"method": "r²SCAN+U", "program": "dft", "energy_above_hull_meV_per_atom": 67, "magnetic_order": "none"}, "notes_on_the_results": {"notes": ["Electrons, whose edge lies at the zone-boundary point k = (0.5, 0, 0.5): 34.2 mₑ in the ab plane and 90 along c, with a harmonic mean of 43.1. Their density-of-states mass, with all bands and valleys, is 30.7 mₑ. At the edge's own wavevector, the next band lies 0.08 eV higher. Among the states within 0.1 eV of the edge, that vertical distance falls to zero."], "on_the_method": {"known_error": "We have no test on bands as narrow as its electrons' and holes', whose masses depend strongly on the functional and the U, and whose real carriers often hop as small polarons."}}, "run_times": {"this_property": ["r²SCAN+U single point with band energies, 4 runs (18 atoms, 5×5×5 k-mesh): from 18 s (bands at 31 k-points) to 75 s (bands at 320 k-points) on 16 vCPUs (Intel Xeon), summing to 3.0 min.", "BoltzTraP2, band interpolation and Boltzmann transport (18 atoms, 6 bands, 124 irreducible k-points): 4 s on 4 vCPUs (AMD EPYC).", "Together these used 48 vCPU-minutes."]}}